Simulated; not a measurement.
{"formula": "V2WSe6", "space_group": "C2/m", "property": "altermagnetism and spin splitting", "method": {"name": "r²SCAN+rVV10", "program": "dft", "known_error": "Its classing of a given order agreed with a second analysis for all 137 antiferromagnets in our tests, so it is as sure as the calculated order and structure."}, "notes": ["The values leave out spin–orbit coupling.", "The remaining notes are on the crystal's structure and ground state.", "Without a U, r²SCAN+rVV10 can turn an insulating sulfide or selenide with moments into a metal, as r²SCAN did GaV₄S₈ in our tests, though most such metals had no gap in HSE06 either.", "r²SCAN+rVV10 can give a metal moments that are too large, or that the real one lacks, and can choose the wrong order."], "caution": "The crystal's structure or ground state is in some doubt; see the notes after the results.", "values": {"is_altermagnet": false, "largest_spin_moment_within_a_sphere_μB": 1.18}, "structure": {"cell": {"a": 16.035, "b": 3.346, "c": 7.479, "beta": 111.34}, "sites": [["V", "4i", 0.3423, 0, 0.6837], ["W", "2a", 0, 0, 0], ["Se", "4i", 0.1683, 0, 0.0822], ["Se", "4i", 0.1707, 0, 0.5734], ["Se", "4i", 0.497, 0, 0.2536]], "relaxed_in": "r²SCAN+rVV10", "starting_structure": "a calculated one from the Alexandria database"}, "ground_state": {"method": "r²SCAN+rVV10", "program": "dft", "energy_above_hull_meV_per_atom": 88, "magnetic_order": "antiferromagnetic"}, "notes_on_the_results": {"notes": ["In the calculated order, spins are parallel out to 3.35 Å, and opposed in all of the V–V pairs at 3.63 Å. The real crystal's pattern can be another.", "It isn't an altermagnet, since a translation takes one spin's atoms to the other's, which makes the two spins' bands the same at every k-point. None of the orders that were searched is one.", "The remaining notes are on the crystal's structure and ground state.", "A non-collinear magnetic order, of which none was calculated, is likely to be lower."]}}